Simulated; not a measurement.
{"formula": "PrMo2SbO9", "space_group": "C2/c", "property": "electric field gradients and quadrupole couplings", "method": {"name": "r²SCAN", "program": "our DFT code", "known_error": "In our tests on 74 crystals, 83 quadrupole couplings of various elements lay typically 10% from the measured ones, and within 25% four times in five, though small ones can be far off."}, "notes": ["The gradients are for atoms at rest. Vzz is the tensor's principal value of largest size. A coupling is the size of eQVzz/h, for the isotope's tabulated quadrupole moment Q (Stone, IAEA, INDC(NDS)-0833, 2021). A site's number counts its element's sites in the structure's order.", "Spin–orbit coupling is left out, which can move the gradients at and beside Sb. In our tests it moved some heavy elements' by next to nothing, and Bi's in Bi₂Se₃ by over half.", "Any hyperfine field from the 4f moments of Pr is left out.", "The remaining notes are on the crystal's structure and ground state.", "Pr is calculated as trivalent, with its 4f electrons held in the core, so their moment and levels are left out. Its PAW file is pslibrary's, regenerated with an added f projector that was set by agreement with VASP.", "Pr's filled 4f level can really lie above the anions' bands, and narrow the gap greatly.", "The gap in r²SCAN is usually too narrow, unless a real 4f level lies inside it.", "The ground state's values with spin–orbit coupling are our DFT code's without it, plus the changes that VASP finds in r²SCAN, since our DFT code can't add it with our PAW files that hold 4f electrons in the core."], "caution": "Some of these results are doubtful; see the notes after them.", "structure": {"cell": {"a": 13.16, "b": 14.528, "c": 10.972, "beta": 123.58}, "sites": [["Pr", "4e", 0, 0.1239, 0.25], ["Pr", "4e", 0, 0.6747, 0.25], ["Mo", "8f", 0.155, 0.1053, 0.0282], ["Mo", "8f", 0.248, 0.1869, 0.6978], ["Sb", "8f", 0.1342, 0.4863, 0.5375], ["O", "8f", 0.0181, 0.4436, 0.599], ["O", "8f", 0.0785, 0.0179, 0.9013], ["O", "8f", 0.0869, 0.2108, 0.9437], ["O", "8f", 0.1239, 0.2618, 0.2815], ["O", "8f", 0.1429, 0.086, 0.1786], ["O", "8f", 0.1426, 0.1605, 0.5142], ["O", "8f", 0.1811, 0.2647, 0.7558], ["O", "8f", 0.1905, 0.4084, 0.9276], ["O", "8f", 0.2043, 0.4193, 0.1957]], "relaxed_in": "r²SCAN", "starting_structure": "a calculated one from the Materials Project"}, "values": {"sites": {"Pr1": {"Vzz_1e21_V_per_m2": null}, "Pr2": {"Vzz_1e21_V_per_m2": null}, "Mo1": {"Vzz_1e21_V_per_m2": 7.61, "asymmetry": 0.23, "isotope": "95Mo", "quadrupole_coupling_size_MHz": 4.05, "highest_NQR_line_MHz": 1.2}, "Mo2": {"Vzz_1e21_V_per_m2": 1.48, "asymmetry": 0.38, "isotope": "95Mo", "quadrupole_coupling_size_MHz": 0.785, "highest_NQR_line_MHz": 0.229}, "Sb": {"Vzz_1e21_V_per_m2": -40.1, "asymmetry": 0.04, "Vzz_axis": "at 38° to its shortest bond (to O)", "isotope": "121Sb", "quadrupole_coupling_size_MHz": 527, "highest_NQR_line_MHz": 158}, "O1": {"Vzz_1e21_V_per_m2": 6.82, "asymmetry": 0.78, "isotope": "17O", "quadrupole_coupling_size_MHz": 4.22, "highest_NQR_line_MHz": 1.16}, "O2": {"Vzz_1e21_V_per_m2": -2.33, "asymmetry": 0.95, "isotope": "17O", "quadrupole_coupling_size_MHz": 1.44, "highest_NQR_line_MHz": 0.384}, "O3": {"Vzz_1e21_V_per_m2": 2.38, "asymmetry": 0.32, "isotope": "17O", "quadrupole_coupling_size_MHz": 1.47, "highest_NQR_line_MHz": 0.433}, "O4": {"Vzz_1e21_V_per_m2": -2.27, "asymmetry": 0.77, "isotope": "17O", "quadrupole_coupling_size_MHz": 1.41, "highest_NQR_line_MHz": 0.386}, "O5": {"Vzz_1e21_V_per_m2": -2.96, "asymmetry": 0.75, "isotope": "17O", "quadrupole_coupling_size_MHz": 1.83, "highest_NQR_line_MHz": 0.505}, "O6": {"Vzz_1e21_V_per_m2": 2.26, "asymmetry": 0.64, "isotope": "17O", "quadrupole_coupling_size_MHz": 1.4, "highest_NQR_line_MHz": 0.393}, "O7": {"Vzz_1e21_V_per_m2": -1.85, "asymmetry": 0.99, "isotope": "17O", "quadrupole_coupling_size_MHz": 1.14, "highest_NQR_line_MHz": 0.303}, "O8": {"Vzz_1e21_V_per_m2": 3.8, "asymmetry": 0.52, "isotope": "17O", "quadrupole_coupling_size_MHz": 2.35, "highest_NQR_line_MHz": 0.672}, "O9": {"Vzz_1e21_V_per_m2": 8.85, "asymmetry": 0.08, "isotope": "17O", "quadrupole_coupling_size_MHz": 5.48, "highest_NQR_line_MHz": 1.64}}}, "ground_state": {"method": "r²SCAN", "program": "our DFT code", "energy_above_hull_meV_per_atom": 0, "magnetic_order_without_4f_moments": "none"}, "notes_on_the_results": {"notes": ["In 10²¹ V/m², Vzz comes out as +5.61 (asymmetry 0.35) at Pr1 and +4.23 (asymmetry 0.57) at Pr2. That isn't given as a value, since the 4f electrons are frozen as a round shell, which leaves out their own gradient.", "Among the atoms of Sb, Vzz lies along 2 different directions.", "By Löwdin's projections, Sb's p orbital along the axis of Vzz holds 0.84 electrons, and the two across it 0.49 each on average. These counts move charge from anions to cations, so they compare only between sites with like neighbours, and to about 0.03 electron. In our tests such counts followed large changes of a gradient, but not always those of about 10%.", "Where the asymmetry is near 1, Vzz's sign and axis say little."]}, "run_times": {"this_property": ["Our DFT code, r²SCAN single point with electric field gradients (52 atoms, 48 k-points): 31 s on 16 vCPUs (AMD EPYC).", "Our DFT code, r²SCAN single point (52 atoms, 48 k-points): 80 s on 16 vCPUs (Intel Xeon).", "Together these used 30 vCPU-minutes."]}}